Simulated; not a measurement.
{"formula": "Sr8PdCu2", "space_group": "C2/m", "property": "relaxed structure and formation energy", "method": {"name": "r²SCAN+rVV10", "program": "dft", "known_error": "On crystals of molecules or chains in our tests, it missed measured formation enthalpies by 0.07 eV per atom and volumes by 3% on average. Its competing phases and elements may have used any of our builds. Put on one zero, their energies agreed within 0.13 meV per atom in nine of ten, but about one magnetic run in fifty ended in another state."}, "notes": ["A learned potential took the relaxation's first steps, and DFT finished it. No distortion of lower symmetry was looked for, except any that an order of spins or orbitals brings, so the crystal may be unstable against one.", "In our tests the cohesive energies of 22 transition metals missed by 0.4 eV per atom on average, and a compound carries its elements' errors in proportion.", "The states at the Fermi level are averaged over about 0.1 eV.", "A label such as Sr1 counts that element's sites, in the structure's order."], "caution": "Some of these results are doubtful; see the notes after them.", "structure": {"cell": {"a": 14.281, "b": 8.103, "c": 8.1, "beta": 90.39}, "sites": [["Sr", "4i", 0.2015, 0, 0.8811], ["Sr", "4i", 0.286, 0, 0.3971], ["Sr", "8j", 0.0393, 0.2496, 0.2556], ["Pd", "2a", 0, 0, 0], ["Cu", "4i", 0.0814, 0, 0.5431]], "relaxed_in": "r²SCAN+rVV10", "before_relaxation": {"source": "a calculated one from the Alexandria database", "space_group": "C2/m", "cell": {"a": 14.301, "b": 8.13, "c": 8.221, "beta": 90.31}, "sites": [["Sr", "4i", 0.2019, 0, 0.8833], ["Sr", "4i", 0.2875, 0, 0.395], ["Sr", "8j", 0.0398, 0.2483, 0.2565], ["Pd", "2a", 0, 0, 0], ["Cu", "4i", 0.0839, 0, 0.5442]]}}, "values": {"formation_energy_eV_per_atom": null, "cohesive_energy_eV_per_atom": 2.64, "band_gap_eV": 0.0, "states_at_fermi_level_per_eV_per_atom": 0.79, "unenhanced_sommerfeld_coefficient_mJ_per_K2_per_mol_of_atoms": 1.85, "density_g_per_cm3": 3.31, "volume_Å3_per_atom": 42.61, "magnetic_order": "antiferromagnetic", "kind_of_order_is_decided_in_this_method": true, "net_moment_μB_per_formula_unit": 0.0, "dimensions_of_bonding": 1, "is_polar": false, "nearest_neighbours_Å": {"Cu–Cu": 2.42, "Sr–Pd": 2.95, "Sr–Cu": 3.12}, "neighbours": {"Sr1": "1 Pd at 3.04 Å and 1 Cu at 3.22 Å (Pd–Sr–Cu 77°)", "Sr2": "1 Cu at 3.16 Å", "Sr3": "1 Pd at 2.95 Å and 2 Cu at 3.12 and 3.14 Å", "Pd": "6 Sr (4 at 2.95 and 2 at 3.04 Å) [octahedron, angles 87 to 93°]", "Cu": "1 Cu at 2.42 Å and 6 Sr at 3.12 to 3.22 Å"}, "shortest_distances_of_other_pairs_Å": {"Pd–Cu": 3.89}, "energy_above_hull_meV_per_atom": null}, "notes_on_the_results": {"notes": ["The energy above the hull has no value, since the competing phases weren't searched for spins that no one atom holds, which could lower them too. Nor were the elements, so the formation energy, which such spins could change by much of its size, has no value either.", "The strongest bonds, judged by their lengths, form chains, and the shortest contact between those is Sr–Sr at 4.06 Å.", "The spin density's absolute value adds up to 2.52 μB per formula unit, and the moments within atomic spheres, without their signs, to 0.05. Before it's relaxed, this state lies 6.0 meV per atom below the one without spin, and 5.6 on a finer k-mesh. Another pattern of the spins is too close in energy to rank, so the pattern is in doubt, and with it the bands near the Fermi level. DFT often gives a metal weak moments that the real one lacks, so this one's may not be real.", "The lowest ferrimagnetic state lies 1.2 meV per atom above this one, with the full k-points and before either is relaxed.", "The Sr–Sr contact of 4.06 Å isn't counted as a bond, but is at most 5% longer than the bonds in Sr metal, so the crystal's bonding may well be three-dimensional after all."]}, "run_times": {"relaxation_and_ground_state": ["The learned potential PET-MAD, first guess at the structure, which DFT may not use (11 atoms): 16 s on 4 vCPUs (AMD EPYC).", "r²SCAN+rVV10 single point (11 atoms, 3×3×3 k-mesh, spin-polarised): 62 s on 4 vCPUs (AMD EPYC).", "r²SCAN+rVV10 single point, 2 runs (11 atoms, 72 k-points, light settings): 7 s and 19 s (spin-polarised) on 16 vCPUs (AMD EPYC).", "r²SCAN+rVV10 relaxation, 2 runs (11 atoms): 14 s (200 k-points, 2 steps) and 23 s (90 k-points, 5 steps) on 16 vCPUs (AMD EPYC).", "r²SCAN+rVV10 single point, 21 runs: from 16 s (11 atoms, 48 k-points, light settings) to 10 min (11 atoms, 200 k-points, spin-polarised) on 4 vCPUs (Intel Xeon), summing to 73 min.", "r²SCAN+rVV10 single point, 4 runs (spin-polarised): from 5.2 min to 15 min (both of those: 22 atoms, 108 k-points) on 16 vCPUs (Intel Xeon), summing to 40 min.", "r²SCAN+rVV10 relaxation (22 atoms, 108 k-points, spin-polarised, 4 steps): 7.7 min on 16 vCPUs (Intel Xeon).", "r²SCAN+rVV10 single point with band energies (22 atoms, 108 k-points, bands at 104 k-points, spin-polarised): 5.2 min on 16 vCPUs (Intel Xeon).", "Together these used 19 vCPU-hours."]}}